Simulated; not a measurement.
{"formula": "Li2O2", "space_group": "Pnma", "property": "Seebeck coefficient against doping and temperature", "of": {"carriers": "holes"}, "method": {"name": "Boltzmann equation at a constant relaxation time, on r²SCAN's bands with spin–orbit coupling", "program": "The DFT code and BoltzTraP2 26.3.1", "known_error": "In our only tests with gaps over 1 eV in r²SCAN, on three oxides and TiCoSb, whose gaps reach 2.2 eV, it fell short of all 14 measured coefficients, typically by a third."}, "notes": ["BoltzTraP2 interpolated the bands from 482 k-points that symmetry leaves distinct, and misses further points near the edges by about 1 meV.", "Each mass is that of one parabolic band with as many holes and the same conductivity or Seebeck coefficient.", "The values without an axis are for grains of all orientations side by side.", "While one sign of carrier conducts, the coefficient depends on how the relaxation time changes with energy, and not on its length. The second set of values has scattering in proportion to the density of states, which in doped crystals missed measurements by more, nearly always falling short, and sometimes had the wrong sign.", "Doping only moves the Fermi level in the static crystal's bands, which is crude at 10²¹ per cm³. Phonon drag and polarons are left out, and whether the crystal can be so doped or so heated isn't calculated.", "The remaining notes are on the crystal's structure and ground state.", "The gap in r²SCAN is typically 20 to 30% too narrow, by our tests."], "caution": "Some of these results are doubtful; see the notes after them.", "structure": {"cell": {"a": 5.306, "b": 3.955, "c": 6.134}, "sites": [["Li", "4c", 0.0693, 0.25, 0.1373], ["Li", "4c", 0.0981, 0.25, 0.6104], ["O", "8d", 0.2489, 0.5588, 0.3765]], "relaxed_in": "r²SCAN", "starting_structure": "a calculated one from the Alexandria database"}, "values": {"net_doping_per_cm3": [1e+18, 1e+19, 1e+20, 1e+21], "seebeck_coefficient_microvolt_per_K": {"300 K": [659, 462, 271, 111], "600 K": [761, 563, 367, 182], "900 K": [816, 618, 420, 228]}, "seebeck_coefficient_with_scattering_by_density_of_states_microvolt_per_K": {"300 K": [569, 374, 196, 76], "600 K": [693, 495, 302, 132], "900 K": [754, 556, 359, 174]}, "seebeck_coefficient_by_axis_microvolt_per_K": {"a": {"300 K": [641, 444, 259, 112], "600 K": [756, 558, 362, 179], "900 K": [810, 612, 414, 222]}, "b": {"300 K": [660, 462, 271, 109], "600 K": [761, 563, 366, 182], "900 K": [819, 621, 423, 233]}, "c": {"300 K": [679, 481, 288, 116], "600 K": [768, 570, 373, 182], "900 K": [814, 616, 418, 224]}}, "conductivity_over_relaxation_time_1e18_per_ohm_m_s": {"300 K": [0.012, 0.12, 1.2, 12], "600 K": [0.012, 0.12, 1.2, 12], "900 K": [0.012, 0.12, 1.2, 11]}, "conductivity_over_relaxation_time_by_axis_1e18_per_ohm_m_s": {"a": {"300 K": [0.009, 0.089, 0.86, 8.1], "600 K": [0.0082, 0.082, 0.82, 8.0], "900 K": [0.0078, 0.078, 0.78, 7.7]}, "b": {"300 K": [0.02, 0.2, 2.0, 20], "600 K": [0.02, 0.2, 2.0, 20], "900 K": [0.02, 0.2, 2.0, 19]}, "c": {"300 K": [0.0068, 0.068, 0.69, 7.8], "600 K": [0.0075, 0.075, 0.75, 7.7], "900 K": [0.0074, 0.074, 0.74, 7.4]}}, "fermi_level_below_the_valence_band_top_eV": {"300 K": [-0.12, -0.06, 0.0, 0.1], "600 K": [-0.31, -0.19, -0.07, 0.08], "900 K": [-0.53, -0.35, -0.17, 0.03]}, "conductivity_mass_in_electron_masses": {"300 K": [2.3, 2.4, 2.4, 2.4], "600 K": [2.4, 2.4, 2.4, 2.4], "900 K": [2.4, 2.4, 2.4, 2.5]}, "seebeck_mass_in_electron_masses": {"300 K": [3.6, 3.6, 3.7, 4.1], "600 K": [4.0, 4.0, 4.0, 4.1], "900 K": [4.0, 4.1, 4.1, 4.1]}, "highest_power_factor_over_relaxation_time_1e10_W_per_m_K2_s": {"300 K": 15, "600 K": 39, "900 K": 60}, "doping_at_that_power_factor_per_cm3": {"300 K": 9e+20, "600 K": 1e+21, "900 K": 1e+21}, "seebeck_coefficient_at_that_power_factor_microvolt_per_K": {"300 K": 115, "600 K": 182, "900 K": 228}, "gap_of_these_bands_eV": 2.67}, "ground_state": {"method": "r²SCAN", "program": "dft", "energy_above_hull_meV_per_atom": 15, "magnetic_order": "none"}, "notes_on_the_results": {"notes": ["The bands have a gap of 2.67 eV, against a gap of 2.68 eV without spin–orbit coupling.", "Within 0.3 eV of their top, the valence bands have maxima at Γ (one valley) and at Γ (one valley, 0.03 eV lower).", "The highest power factor is sought among the dopings of 10¹⁷ to 10²¹ per cm³ that give the coefficient the carriers' own sign, and leave the Fermi level within 0.5 eV of the gap. At 600 and 900 K it is still rising at one of those limits.", "The remaining notes are on the crystal's structure and ground state.", "The crystal lies 15 meV per atom above another structure of this formula, one from the Materials Project in space group P6_3/mmc."]}, "run_times": {"this_property": ["r²SCAN+SOC single point with band energies, 3 runs (16 atoms, 72 k-points): from 12 s (bands at 60 k-points) to 25 s (bands at 248 k-points) on 16 vCPUs (AMD EPYC), summing to 57 s.", "BoltzTraP2, band interpolation and Boltzmann transport (16 atoms, 10 bands, 482 irreducible k-points): 7 s on 4 vCPUs (AMD EPYC).", "BoltzTraP2, band interpolation and search for valleys (16 atoms, 10 bands, 482 irreducible k-points): 4 s on 4 vCPUs (AMD EPYC).", "Together these used 16 vCPU-minutes."]}}